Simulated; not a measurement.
{"stack_from_the_bottom_up": "Mo(110) | about 10 Å of melt-quenched Ta | Mo(110)", "subject": "The electrical resistance and the adhesion of a thin melt-quenched film between two conductors, as at the floor of a via in a chip's wiring.", "series": ["Conductors on both sides of about 10 Å of melt-quenched Ta (what changes is the conductor)", "Liners between two crystals of Mo(110) (what changes is the liner, which is one sheet, a film of about 1 nm, or a few such films)"], "method": {"structure": "Plane-wave PAW r²SCAN in our DFT code, at 0 K, with a smooth cutoff centred on 450 eV and no spin–orbit coupling. The slab has 165 atoms and 84 Å², with vacuum beyond it and a dipole correction. Its crystals share one plane lattice, at which each bulk was relaxed along the normal. Each lead's outer planes keep that bulk's spacing, and the upper ones move as one block. The rest was relaxed with 10 k-points in the plane and 0.2 eV of Gaussian smearing, without spin.", "search": "The film's atoms were placed at random and heated to 4500 K between frozen leads, at a chosen density, on the learned potential PET-MAD-XS. It was cooled at once or within up to 7 ps (with every mass set to 40 u), and then briefly warmed to 700 K with the leads and its thickness free. Of 45 such quenches, PET-MAD picked the lowest that kept both leads whole and were nowhere much ordered, or else the least ordered. r²SCAN relaxed 2, which can order one further, and its lowest is given. So they're small samples of a very fast quench, chosen against order, and neither the film's lowest form nor a deposited film.", "resistance": "Landauer transmission at zero bias between two semi-infinite perfect crystals, from plane-wave PAW DFT in our DFT code, in r²SCAN, PBEsol and LAK (the meta-GGA of Lebeda, Aschebrock and Kümmel), all on one structure. The junction's potential comes from a slab of 285 atoms, with about 15 Å or more of each crystal, k-points that span 38 Å or more, a Gaussian smearing of 0.1 eV and no search for lower electronic states. Each crystal's potential comes from a bulk run of its own. The plane waves fade out smoothly around 450 eV in r²SCAN, 300 eV in PBEsol and 570 eV in LAK. The conductance per area, G, is averaged over the electrons' energies at 300 K, with the atoms at rest, and is summed over 62 inequivalent k-points in r²SCAN, on a fixed mesh of 12×10. With G₁ and G₂ the perfect crystals' ballistic conductances, the specific resistance is 1/G − (1/G₁ + 1/G₂)/2, a formula that takes the arriving electrons' directions to be randomised. 1 fΩ m² is 10⁻¹⁵ Ω m².", "adhesion": "The stack is parted at the weakest rigid cut that was found, which may run through the film, along one of its faces or just inside a lead. The rigid work of separation leaves each half's atoms as they were. The potentials ranked 81 partings, and r²SCAN their best 3. The relaxed work is the same cut's, and is lowered by any energy that the quenched film frees by rearranging, so that cut or another may relax to much less. The whole film is also parted rigidly from each lead, which strips off any of its light atoms that have bonded to that lead, and can leave one with no neighbour. Each half keeps the stack's plane lattice, and for the relaxed work was shaken and relaxed by r²SCAN, with no search for reconstructions. The energies are single points with 22 k-points and 0.15 eV of smearing, extrapolated to none, each with a search for lower electronic states, which tries other magnetic orders in r²SCAN only. PBEsol and RPBE use r²SCAN's structures, scaled evenly to their own mean volume of the two leads."}, "checks_and_errors": {"resistance": "This method missed its lab check. On sharp joins of 27 pairs of elemental metals, the main method differed from the resistances measured in cold, mostly sputtered multilayers by a factor of 1.8 on average, with 16 too high, and several off by over threefold. A magnet counted by a quarter of the sum of its two spins' resistances. Without the 4 pairs that mix most in those samples the mean factor was 1.6. Where two pairs' measurements differ by over 75%, it ordered them rightly 83% of the time. Through a layer of h-BN it was many orders of magnitude under the one measurement, whose transferred sheet may not have been in clean contact. We found no usable measurement for a conducting liner, a residue or a compound's join. As a second code, SIESTA with TBtrans repeated 88 of our smaller junctions in PBEsol, on the same structures and by the same formula. Of those, 53 had a liner or residue, and 81 were drawn at random. It gave no result on 2 more. It hadn't finished 2 more. Our DFT code's whole resistance differed from SIESTA's by a median 1.9%, and by at most 17%.", "adhesion": "Works of adhesion missed our lab check, on 12 similar pairs, nearly all with Cu. Clean cells at 0 K differed from the measurements, most of which were made hot, by 99% of their size on average (10 too high).", "our_tests_of_these_stacks": "In 12 stacks without a quenched film, longer leads with refined k-points moved the resistance by under 4%, but by 9% through graphene, and in eight denser k-points moved the work by under 1%. The other samples show how much the arrangement matters. No wider repeat or slower quench was tried.", "limits": "Each sample is one small periodic patch, whose atoms are at rest. Semilocal functionals can make an oxide or a nitride conduct too well."}, "layers_in_r²SCAN": {"lower Mo": {"crystal": "bcc", "surface_cells": 12, "principal_strains_in_the_plane_percent": [0.0, 0.0], "strain_along_the_normal_percent": 0.0}, "Ta": {"atoms": {"Ta": 45}, "atoms_per_nm2": 53.4, "range_of_their_heights_A": 7.35}, "upper Mo": {"crystal": "bcc", "surface_cells": 12, "principal_strains_in_the_plane_percent": [0.0, 0.0], "strain_along_the_normal_percent": 0.0, "least_angle_between_its_closest_rows_and_those_of_the_crystal_below_deg": 0}}, "resistance": {"by_method": {"r²SCAN": {"specific_resistance_fOhm_m2": 1.38, "conductance_per_fOhm_m2": 0.4456, "perfect_crystal's_ballistic_conductance_per_fOhm_m2": 1.16, "percent_of_channels_reflected": 61.5, "change_in_the_resistance_on_every_other_k_point_percent": 3.0}, "PBEsol": {"specific_resistance_fOhm_m2": 1.28, "conductance_per_fOhm_m2": 0.4727, "perfect_crystal's_ballistic_conductance_per_fOhm_m2": 1.2, "percent_of_channels_reflected": 60.5, "change_in_the_resistance_on_every_other_k_point_percent": 0.8}, "LAK": {"specific_resistance_fOhm_m2": 1.54, "conductance_per_fOhm_m2": 0.4106, "perfect_crystal's_ballistic_conductance_per_fOhm_m2": 1.12, "percent_of_channels_reflected": 63.2, "change_in_the_resistance_on_every_other_k_point_percent": 2.5}}, "range_across_methods_as_percent_of_their_mean": 18.6, "what_it_adds_to_a_via_of_10_by_10_nm_in_r²SCAN_ohm": 13.8}, "adhesion": {"the weakest cut": {"rigid_work_of_separation_J_m2": {"r²SCAN": 4.95, "PBEsol": 5.01, "RPBE": 4.28}, "relaxed_work_of_separation_J_m2": {"r²SCAN": 4.64, "PBEsol": 4.7, "RPBE": 4.03}, "where": "The cut leaves 22 Ta of the film below it and 23 Ta above.", "work_functions_of_the_relaxed_faces_in_r²SCAN_eV": {"lower half": 4.54, "upper half": 4.83}}, "lower Mo | Ta": {"rigid_work_of_parting_the_whole_film_from_that_lead_J_m2": {"r²SCAN": 6.0, "PBEsol": 6.14, "RPBE": 5.24}}, "Ta | upper Mo": {"rigid_work_of_parting_the_whole_film_from_that_lead_J_m2": {"r²SCAN": 6.04, "PBEsol": 6.17, "RPBE": 5.27}}}, "other_samples": [{"r²SCAN_energy_over_the_given_form_J_m2": 0.077, "r²SCAN_specific_resistance_fOhm_m2": 1.31, "r²SCAN_rigid_work_of_separation_J_m2": 4.84, "r²SCAN_relaxed_work_of_separation_J_m2": 4.57, "notes": ["At least part of the film has crystallised.", "The cut leaves 22 Ta of the film below it and 23 Ta above.", "As the halves relaxed, none of the film's 45 atoms moved by over 0.5 Å, and the furthest went 0.3 Å."]}], "with_copper_for_comparison": {"Cu(111) | about 10 Å of melt-quenched Ta | Cu(111)": {"specific_resistance_fOhm_m2": {"r²SCAN": 2.3, "PBEsol": 2.09, "LAK": 2.57}, "rigid_work_of_separation_J_m2": {"r²SCAN": 2.92, "PBEsol": 3.07, "RPBE": 2.07}, "notes": ["The cut leaves the film whole, and tears 14 Cu from the upper lead (whose planes have 14)."]}}, "bonds_and_charges_in_r²SCAN": {"Ta": {"its_atoms": {"Ta": {"atoms": 45, "mean_bader_charge_e": 0.08}}, "their_neighbours": {"Ta-Mo": {"shortest_A": 2.73, "within_3.48_A": {"for_each_atom": 2.1, "mean_A": 3.01}}, "Ta-Ta": {"shortest_A": 2.68, "within_3.48_A": {"for_each_atom": 10.9, "mean_A": 2.98}}}, "the_leads'_atoms_that_it_touches_beyond_that_range": {"Mo": {"atoms": 24, "mean_bader_charge_e": -0.15}}}, "the leads' deeper relaxed planes": {"lower Mo": {"Mo": {"atoms": 24, "mean_bader_charge_e": 0.01}}, "upper Mo": {"Mo": {"atoms": 24, "mean_bader_charge_e": 0.01}}}, "net_bader_charge_e_per_nm2": {"lower Mo": -2.1, "Ta": 4.2, "upper Mo": -2.1}}, "notes": ["At least part of the film has crystallised: in its most ordered slice of 16 heavy atoms, the strongest Bragg peak off the normal has 0.97 of a lattice's amplitude, against 0.68 for random places.", "As the halves relaxed, none of the film's 45 atoms moved by over 0.5 Å, and the furthest went 0.4 Å.", "r²SCAN found moments of up to 0.2 μB in the upper half and 0.3 μB in the rigid lower half, counting the slab's far faces. The other methods' single points lost them, so those moments may be an artefact of r²SCAN."], "structure": {"about": "The relaxed slab. Its first 24 atoms and its next 24 are perfect crystal, which the lower and the upper lead continue.", "cell_A": [[8.9117, 0.0, 0.0], [-4.4559, 9.4523, 0.0], [0.0, 0.0, 43.0]], "atoms_A": [["Mo", 4.456, 3.151, 8.728], ["Mo", 6.684, 1.575, 8.728], ["Mo", 0.0, 0.0, 8.728], ["Mo", -2.228, 7.877, 8.728], ["Mo", 0.0, 6.302, 8.728], ["Mo", 2.228, 4.726, 8.728], ["Mo", 2.228, 1.575, 8.728], ["Mo", 4.456, 0.0, 8.728], ["Mo", 2.228, 7.877, 8.728], ["Mo", 4.456, 6.302, 8.728], ["Mo", -2.228, 4.726, 8.728], ["Mo", 0.0, 3.151, 8.728], ["Mo", 4.456, 1.575, 6.5], ["Mo", 6.684, 0.0, 6.5], ["Mo", 4.456, 7.877, 6.5], ["Mo", -2.228, 6.302, 6.5], ["Mo", 0.0, 4.726, 6.5], ["Mo", 2.228, 3.151, 6.5], ["Mo", 2.228, 0.0, 6.5], ["Mo", 0.0, 7.877, 6.5], ["Mo", 2.228, 6.302, 6.5], ["Mo", 4.456, 4.726, 6.5], ["Mo", 6.684, 3.151, 6.5], ["Mo", 0.0, 1.575, 6.5], ["Mo", 4.456, 4.727, 33.904], ["Mo", 6.684, 3.151, 33.904], ["Mo", 0.0, 1.576, 33.904], ["Mo", 2.228, 0.0, 33.904], ["Mo", 0.0, 7.877, 33.904], ["Mo", 2.228, 6.302, 33.904], ["Mo", 2.228, 3.151, 33.904], ["Mo", 4.456, 1.576, 33.904], ["Mo", 6.684, 0.0, 33.904], ["Mo", 4.456, 7.877, 33.904], ["Mo", -2.228, 6.302, 33.904], ["Mo", 0.0, 4.727, 33.904], ["Mo", 4.456, 6.302, 36.132], ["Mo", -2.228, 4.727, 36.132], ["Mo", 0.0, 3.151, 36.132], ["Mo", 2.228, 1.576, 36.132], ["Mo", 4.456, 0.0, 36.132], ["Mo", 2.228, 7.877, 36.132], ["Mo", 2.228, 4.727, 36.132], ["Mo", 4.456, 3.151, 36.132], ["Mo", 6.684, 1.576, 36.132], ["Mo", 0.0, 0.0, 36.132], ["Mo", -2.228, 7.877, 36.132], ["Mo", 0.0, 6.302, 36.132], ["Mo", 4.463, 7.872, 15.407], ["Mo", -2.228, 6.302, 15.411], ["Mo", 0.008, 4.731, 15.406], ["Mo", 2.228, 3.16, 15.383], ["Mo", 4.452, 1.576, 15.382], ["Mo", 6.684, -0.003, 15.397], ["Mo", 2.228, 6.301, 15.411], ["Mo", 4.449, 4.731, 15.407], ["Mo", 6.684, 3.153, 15.397], ["Mo", 0.004, 1.575, 15.382], ["Mo", -2.228, 9.443, 15.383], ["Mo", -0.008, 7.872, 15.406], ["Mo", 4.456, 6.302, 13.187], ["Mo", -2.228, 4.732, 13.194], ["Mo", -0.004, 3.154, 13.18], ["Mo", 2.228, 1.575, 13.182], ["Mo", 4.46, -0.003, 13.18], ["Mo", 2.228, 7.871, 13.194], ["Mo", 2.228, 4.725, 13.194], ["Mo", 4.46, 3.155, 13.18], ["Mo", 6.684, 1.575, 13.184], ["Mo", -0.004, -0.005, 13.18], ["Mo", -2.228, 7.879, 13.194], ["Mo", 0.0, 6.302, 13.188], ["Mo", 4.456, 4.727, 10.964], ["Mo", 6.684, 3.153, 10.956], ["Mo", 0.001, 1.575, 10.959], ["Mo", 2.228, -0.003, 10.959], ["Mo", 0.0, 7.876, 10.964], ["Mo", 2.228, 6.301, 10.958], ["Mo", 2.228, 3.154, 10.959], ["Mo", 4.455, 1.575, 10.959], ["Mo", 6.684, -0.003, 10.956], ["Mo", 4.456, 7.876, 10.964], ["Mo", -2.228, 6.302, 10.958], ["Mo", 0.0, 4.727, 10.964], ["Mo", 4.46, -0.008, 27.235], ["Mo", 2.228, 7.871, 27.235], ["Mo", 4.456, 6.302, 27.218], ["Mo", -2.228, 4.733, 27.235], ["Mo", -0.004, 3.159, 27.235], ["Mo", 2.228, 1.576, 27.244], ["Mo", -2.228, 7.877, 27.213], ["Mo", 0.0, 6.302, 27.217], ["Mo", 2.227, 4.727, 27.213], ["Mo", 4.46, 3.159, 27.235], ["Mo", 6.684, 1.576, 27.254], ["Mo", -0.004, -0.008, 27.235], ["Mo", 4.455, 1.575, 29.453], ["Mo", 6.684, 0.0, 29.443], ["Mo", 4.46, 7.875, 29.443], ["Mo", -2.228, 6.3, 29.435], ["Mo", 0.004, 4.729, 29.444], ["Mo", 2.228, 3.156, 29.441], ["Mo", 2.228, -0.005, 29.441], ["Mo", -0.004, 7.874, 29.444], ["Mo", 2.228, 6.304, 29.435], ["Mo", 4.452, 4.729, 29.443], ["Mo", 6.684, 3.152, 29.443], ["Mo", 0.001, 1.576, 29.453], ["Mo", 4.457, 3.152, 31.67], ["Mo", 6.684, 1.576, 31.675], ["Mo", -0.001, -0.001, 31.67], ["Mo", -2.228, 7.876, 31.675], ["Mo", 0.0, 6.302, 31.666], ["Mo", 2.228, 4.728, 31.675], ["Mo", 2.228, 1.576, 31.675], ["Mo", 4.457, -0.001, 31.67], ["Mo", 2.228, 7.875, 31.67], ["Mo", 4.456, 6.302, 31.666], ["Mo", -2.228, 4.729, 31.67], ["Mo", -0.001, 3.152, 31.67], ["Ta", 0.46, 1.577, 20.034], ["Ta", 4.456, 6.302, 22.474], ["Ta", 0.0, 6.302, 17.734], ["Ta", -0.122, 8.015, 20.124], ["Ta", -2.229, 8.071, 22.366], ["Ta", 2.228, 1.575, 17.688], ["Ta", 4.425, 1.576, 25.007], ["Ta", 2.227, 6.278, 24.898], ["Ta", 6.683, 0.147, 20.2], ["Ta", 4.456, 6.302, 17.736], ["Ta", 6.684, 0.031, 24.899], ["Ta", 0.0, 6.302, 22.476], ["Ta", 2.229, 4.669, 17.786], ["Ta", 8.671, 0.16, 22.534], ["Ta", -2.228, 6.22, 20.102], ["Ta", 4.576, 8.016, 20.124], ["Ta", -0.024, 3.139, 17.661], ["Ta", 6.684, 3.004, 20.2], ["Ta", 6.684, 3.12, 24.899], ["Ta", 4.466, 4.719, 24.908], ["Ta", -0.01, 4.718, 24.907], ["Ta", 2.228, 7.81, 22.477], ["Ta", 8.887, 0.013, 17.662], ["Ta", 4.336, 4.587, 20.124], ["Ta", -2.228, 9.441, 24.897], ["Ta", 2.228, 6.383, 20.102], ["Ta", 0.01, 7.885, 24.907], ["Ta", 3.996, 1.573, 20.034], ["Ta", 4.696, 0.16, 22.534], ["Ta", -2.228, 4.794, 22.477], ["Ta", 2.228, 7.875, 17.731], ["Ta", 2.228, 3.163, 24.897], ["Ta", -2.228, 4.728, 17.731], ["Ta", 2.228, 1.576, 22.446], ["Ta", -2.227, 6.325, 24.898], ["Ta", -0.24, 2.992, 22.534], ["Ta", 4.697, 2.991, 22.534], ["Ta", 4.48, 3.138, 17.662], ["Ta", 0.122, 4.588, 20.124], ["Ta", 2.229, 4.533, 22.366], ["Ta", 4.445, 7.885, 24.908], ["Ta", -2.229, 7.934, 17.786], ["Ta", 4.479, 0.012, 17.661], ["Ta", 6.684, 1.576, 17.719], ["Ta", 0.03, 1.575, 25.007]]}, "run_times": ["r²SCAN relaxation of a bulk crystal, in our DFT code (1 atoms): 4 s on 8 vCPUs (AMD EPYC).", "r²SCAN relaxation of the bulk crystals on their common plane lattice, in our DFT code (1 atoms): 14 s on 16 vCPUs (AMD EPYC).", "melting and quenching of the film with the learned potentials PET-MAD-XS and PET-MAD (165 atoms): 1,290 s on 16 vCPUs (AMD EPYC).", "r²SCAN relaxation of the stack, in our DFT code, 2 runs (165 atoms): 50 to 51 s each on one H200.", "r²SCAN single point, in our DFT code, 22 runs (60 to 165 atoms): 29 to 192 s each on one H200.", "search for the weakest rigid cut with the learned potentials PET-MAD-XS and PET-MAD, 2 runs (165 atoms): 88 to 154 s each on 16 vCPUs (AMD EPYC).", "r²SCAN relaxation of one of the parted halves, in our DFT code, 4 runs (82 to 83 atoms): 13 to 14 s each on one H200.", "PBEsol relaxation of a bulk crystal, in our DFT code (1 atoms): 6 s on 8 vCPUs (AMD EPYC).", "PBEsol single point, in our DFT code, 9 runs (60 to 165 atoms): 17 to 68 s each on one H200.", "RPBE relaxation of a bulk crystal, in our DFT code (1 atoms): 6 s on 8 vCPUs (AMD EPYC).", "RPBE single point, in our DFT code, 9 runs (60 to 165 atoms): 17 to 57 s each on one H200.", "r²SCAN transmission in our DFT code, 2 runs (285 atoms): 151 to 157 s each on one H200.", "PBEsol transmission in our DFT code (285 atoms): 126 s on one H200.", "LAK transmission in our DFT code (285 atoms): 198 s on one H200."]}